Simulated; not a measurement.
{"formula": "Sc4MgRu2Ga", "space_group": "R-3m", "property": "Mössbauer parameters", "of": {"nucleus": "99Ru"}, "method": {"name": "r²SCAN", "program": "dft", "known_error": "In our tests its isomer shifts missed 11 measured ones by 0.06 mm/s on average, of a range of 1.9."}, "notes": ["The parameters are for atoms at rest. Velocities are for the γ ray of 89.4 keV. The coupling is eQVzz, for the excited level's tabulated quadrupole moment Q of +231 mb (Stone, IAEA, INDC(NDS)-0833, 2021).", "The isomer shift is against Ru metal, from the density at the nucleus by a straight line that is fitted to the measured shifts of 11 sites. Four of those are complex ions, which we calculated in salts of our own choice. We haven't compared this nucleus's calculated couplings with measured ones."], "values": {"sites": {"Ru": {"isomer_shift_mm_per_s": 0.05, "quadrupole_coupling_mm_per_s": -0.11, "Vzz_1e21_V_per_m2": -1.41, "asymmetry": 0, "Vzz_axis": "along c (towards a neighbouring Sc)"}}}, "structure": {"cell": {"a": 4.654, "c": 22.995}, "sites": [["Sc", "6c", 0, 0, 0.126], ["Sc", "6c", 0, 0, 0.3769], ["Mg", "3a", 0, 0, 0], ["Ru", "6c", 0, 0, 0.25], ["Ga", "3b", 0, 0, 0.5]], "relaxed_in": "r²SCAN", "starting_structure": "a calculated one from the Alexandria database"}, "ground_state": {"method": "r²SCAN", "program": "dft", "energy_above_hull_meV_per_atom": 86, "magnetic_order": "none"}, "notes_on_the_results": {"notes": ["By Löwdin's projections, Ru's d orbitals hold 7.60 electrons, and dxy + dx²−y² − (dxz + dyz)/2 − dz² is 0.00, with z along the axis of Vzz. These counts move charge from anions to cations, so they compare only between sites with like neighbours, and to about 0.03 electron. A positive imbalance makes Vzz more positive, but uneven p orbitals, which aren't counted, often outweigh it."]}, "run_times": {"this_property": ["r²SCAN single point with electric field gradients (8 atoms, 2,916 k-points): 12 s on 16 vCPUs (AMD EPYC).", "r²SCAN single point with electric field gradients (8 atoms, 1,372 k-points): 25 s on 4 vCPUs (AMD EPYC).", "r²SCAN single point (8 atoms, 784 k-points): 27 s on 4 vCPUs (AMD EPYC).", "Together these used 6.7 vCPU-minutes."]}}